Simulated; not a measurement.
{"formula": "LaGaO3", "space_group": "Pnma", "property": "how the gap and the moments change with volume and pressure", "method": {"name": "a calculation under pressure, starting from the crystal as relaxed in vdW-DF3-opt2", "program": "VASP 6.6.1", "run_in": "vdW-DF3-opt2", "as_run": ["VASP calculated the response to pressure, in vdW-DF3-opt2."], "in_general": "The crystal is held at 2% less and more volume, or 1% if its gap is narrow, with its shape and atoms relaxed, in the ground state's own method and magnetic order. The gap is that method's own, and not a hybrid's. No slope counts where the two sides differ widely, as when another band edge or spin state takes over. Our DFT code or VASP gives each cell's forces, stress, moments and levels. Our DFT code relaxes the atoms, and our own scripts do so for VASP, whose stress they correct for its cutoff. They also choose the cells and take differences."}, "values": {"gap's_slope_with_the_logarithm_of_the_volume_in_eV": -10.23, "gap's_slope_with_pressure_in_meV_per_GPa": 62.0, "least_direct_gap's_slope_with_the_logarithm_of_the_volume_in_eV": -10.44, "growth_of_the_moments_for_1%_more_volume_in_%": null, "bulk_modulus_under_hydrostatic_pressure_in_GPa": 165}, "structure": {"cell": {"a": 5.525, "b": 7.812, "c": 5.532}, "sites": [["La", "4c", 0.0279, 0.25, 0.4936], ["Ga", "4a", 0, 0, 0], ["O", "4c", -0.0117, 0.25, 0.9267], ["O", "8d", 0.2191, 0.5394, 0.7198]], "relaxed_in": "vdW-DF3-opt2", "starting_structure": "a measured one from the Crystallography Open Database"}, "notes_on_the_results": {"notes": ["VASP calculated the response to pressure, in vdW-DF3-opt2.", "Under pressure: with 2% less and more volume (steps of 0.02 in ln V), and the shape and atoms relaxed, the pressure changes by +3.46 and −3.13 GPa, which is a bulk modulus of 165 GPa. Each 1% of volume changes a by 0.42%, b by 0.35% and c by 0.23%.", "The vdW-DF3-opt2 gap changes by +207 meV when squeezed and by −202 meV when stretched, so dE/d ln V is −10.23 eV and dE/dP is 62.0 meV per GPa.", "The least direct gap changes by +211 meV when squeezed and by −206 meV when stretched, so its dE/d ln V is −10.44 eV and its dE/dP is 63.3 meV per GPa."]}, "run_times": {"this_calculation": ["The learned potential PET-OMat, finite-difference Hessian to precondition DFT's relaxation, 6 runs (20 atoms): 9 to 11 s each on 4 vCPUs (AMD EPYC), summing to 58 s.", "VASP, vdW-DF3-opt2 relaxation in a fixed cell, 6 runs (20 atoms, 150 k-points): from 4.5 min (2 steps) to 7.8 min (3 steps) on 32 vCPUs, summing to 36 min.", "VASP, vdW-DF3-opt2 single point with band energies, 3 runs (20 atoms, 36 k-points): from 2.2 min (bands at 41 k-points) to 3.5 min (bands at 55 k-points) on 32 vCPUs (AMD EPYC), summing to 8.9 min.", "Together these used 24 vCPU-hours."]}}